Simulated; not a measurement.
{"formula": "Ni3Al", "space_group": "Pm-3m", "property": "the elastic constants, and the bulk, shear and Young's moduli", "method": {"name": "small strains, starting from the crystal as relaxed in RPBE", "program": "our DFT code", "run_in": "RPBE", "as_run": ["Our DFT code strained the relaxed crystal, in RPBE."], "in_general": "The cell is strained slightly along each independent direction, its atoms are relaxed, and the elastic constants are read from the stresses, in the ground state's own method and magnetic order. The moduli are Hill's means for a dense polycrystal at 0 K. They say how a perfect crystal gives at first, and nothing of when it yields or breaks. Our DFT code, VASP or ABINIT gives the forces and stresses, and our own scripts fit the constants to them. Outside our DFT code they also relax the atoms, and they correct VASP's stress for its cutoff."}, "notes": ["Our DFT code strained the relaxed crystal, in RPBE."], "values": {"bulk_modulus_in_GPa": 168, "shear_modulus_in_GPa": 83, "Young's_modulus_in_GPa": 214}, "structure": {"cell": {"a": 3.598}, "sites": [["Ni", "3c", 0, 0.5, 0.5], ["Al", "1a", 0, 0, 0]], "relaxed_in": "RPBE", "starting_structure": "a calculated one from the Materials Project"}, "notes_on_the_results": {"notes": ["Elastic constants in GPa (atoms relaxed under strains of about 2%): C₁₁ = 229, C₁₂ = 138, C₄₄ = 124.", "A polycrystal, by Hill's mean: bulk modulus 168 GPa, shear modulus 83.3 GPa, Young's modulus 214 GPa, Poisson's ratio 0.29."]}, "run_times": {"this_calculation": ["Our DFT code, RPBE relaxation in a fixed cell for the elastic constants, 3 runs (4 atoms, 21×21×21 k-mesh, spin-polarised, 1 step): 7 to 39 s each on 16 vCPUs, summing to 70 s."]}}